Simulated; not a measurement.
{"formula": "GeSe2", "space_group": "P2_1/c", "property": "point defect", "of": {"defect": "N on Se's site", "site": ["Se", "4e", 0.4259, 0.1705, 0.4034]}, "method": {"name": "r²SCAN+rVV10 supercell at one k-point, searched from several starting structures in PBEsol, corrected for its size, and set against HSE06's band edges, with the energies of the states that are stable or nearly so from a larger supercell of 192 atoms", "program": "VASP 6.6.1, with our DFT code for the band edges and the permittivity, and pydefect 0.10.1 for the correction", "known_error": "Twenty-four acceptors' levels were 0.26 eV from measured ones on average, and mostly too deep, and localised holes were up to 0.8 eV too deep; formation energies were 0.5 eV off for Schottky and Frenkel pairs, nearly all in halides, and a like calculation of neutral oxygen vacancies was 0.8 eV off; those tests had no larger supercell, with which 21 acceptors' error fell from 0.22 to 0.16 eV."}, "notes": ["N₂ is taken as no richer than at 1000 K and 1 bar, and all else is at 0 K.", "The remaining notes are on the crystal's structure and ground state.", "A real form can lie above another if it is made at high pressure or temperature. DFT can also misrank two forms, as r²SCAN puts rutile above anatase, and hcp Co above bcc.", "The gap in r²SCAN+rVV10 is typically 20 to 30% too narrow, by our tests."], "caution": "Some of these results are doubtful; see the notes after them.", "structure": {"cell": {"a": 7.035, "b": 16.937, "c": 11.844, "beta": 90.84}, "sites": [["Ge", "4e", 0.1708, 0.1492, 0.2772], ["Ge", "4e", 0.1592, 0.5005, 0.2994], ["Ge", "4e", 0.342, 0.1537, 0.7216], ["Ge", "4e", 0.326, 0.6903, 0.2269], ["Se", "4e", 0.0824, 0.6605, 0.0948], ["Se", "4e", 0.1585, 0.2449, 0.1334], ["Se", "4e", 0.174, 0.0223, 0.1927], ["Se", "4e", 0.2296, 0.116, 0.9019], ["Se", "4e", 0.2774, 0.0358, 0.6195], ["Se", "4e", 0.326, 0.6775, 0.791], ["Se", "4e", 0.3278, 0.6071, 0.3863], ["Se", "4e", 0.4259, 0.1705, 0.4034]], "relaxed_in": "r²SCAN+rVV10", "starting_structure": "a calculated one from the Materials Project"}, "values": {"host_band_gap_eV": 2.44, "stable_charges": [1, 0, -1], "transition_levels": [{"charges": "+1/0", "above_valence_band_eV": null, "below_conduction_band_eV": null}, {"charges": "0/-1", "above_valence_band_eV": 0.81, "below_conduction_band_eV": 1.63, "kind": "hole localised at the defect"}], "formation_energy_with_fermi_level_at_valence_band_top_eV": {"+3": 2.76, "+2": 2.81, "+1": 2.3, "0": 2.78, "-1": 3.59}, "formation_energy_with_fermi_level_in_mid_gap_eV": 2.37, "growth_for_these_energies": {"favours_the_defect": "most", "chemical_potentials_from_elements_at_0_K_eV": {"N": -1.03, "Se": -0.39}, "in_equilibrium_with": ["N₂ gas at 1000 K and 1 bar", "solid GeSe from Alexandria"]}, "unpaired_electrons": {"+1": 0, "0": 1, "-1": 0}, "capture_of_a_carrier": {"charge_before": 0, "captures": "electron", "zero_phonon_line_eV": 1.62, "relaxation_energy_eV": 0.41, "mean_phonon_energy_meV": 37, "huang_rhys_factor": 11.1, "classical_barrier_to_nonradiative_capture_eV": 0.92, "emission_peak_if_radiative_eV": 1.22, "emission_width_at_300_K_eV": 0.37}}, "ground_state": {"method": "r²SCAN+rVV10", "program": "our DFT code", "energy_above_hull_meV_per_atom": 9, "magnetic_order": "none"}, "notes_on_the_results": {"notes": ["Charges from +3 to −1 were calculated, in a supercell of 96 atoms whose images lie 13.7 Å apart. There, at one mean-value k-point, away from Γ, VASP relaxed 72 defect structures with PBEsol, and then, with r²SCAN+rVV10, the best at each charge that the defect held. A relaxation stops, often at its first step in the second functional, once it is predicted to gain under 4 meV more in the first or 8 meV in the second, and that gain is counted. One that runs out of steps may have up to 50 meV left. The size correction (after Kumagai and Oba) uses a static permittivity of 5.4 to 9.5 by axis. Each of three sites of Se had its own search through the charges. The numbers here are for the site Se8, on which the defect costs least in r²SCAN+rVV10, to within 0.05 eV, at a charge of 0. Of the eight sites that Se has, only three were calculated.", "Aligned by the mean electrostatic potential, HSE06's valence-band top lies 0.29 eV below r²SCAN+rVV10's, and its conduction-band bottom 0.29 eV above r²SCAN+rVV10's, whose gap is 1.86 eV with the supercell's settings. Unless it is said below, a deep level stays put while those edges move, so its depth changes by that edge's shift.", "With r²SCAN+rVV10, VASP also relaxed the states that are stable or nearly so in a larger supercell, of 192 atoms whose images lie 18.3 Å apart, and corrected them likewise. That changed their energies by −0.05 eV at +1, −0.11 eV at 0, −0.09 eV at 0 with the hole trapped and −0.11 eV at −1. The results include those changes, while the structures, the relaxation that follows a capture and any other state's energy are the first cell's. Counting from the valence-band top, the first cell alone gave (+1/0) unsettled at 0.52 eV; (0/−1) at 0.83 eV. A still larger cell might move the formation energy by up to as much again, either way.", "The level (+1/0) isn't settled, since if the localised hole comes out too deep, it comes out too near the valence band. The crossing (+1/−1) doesn't depend on that, and lies 0.64 eV above the valence-band top. At the level (0/−1) the hole is localised on a single N (one with 2 Ge neighbours). Its energy is taken from the orbital that it empties, in the distorted cell with that orbital filled, since r²SCAN would spread it out, and moves with the valence-band top from r²SCAN to HSE06.", "At a charge of −1, it has 2 Ge at 1.80 Å, where Se had 2 Ge at 2.36 Å, and lies 0.5 Å off the site. At a charge of +1, it has 1 Se at 1.88 Å and 2 Ge at 1.90 Å, where Se had 2 Ge at 2.36 Å, and lies 0.5 Å off the site, and 2 Se atoms have moved 1.7 to 2.0 Å towards the defect's site. At a charge of 0 the defect has the localised hole. 67% of its orbital is on one N, with 8% on one Se nearby. The N's 2 bonds to Ge, of 1.80 Å, lengthen by 0.06 Å.", "At a charge of +3 it or the atoms near it can rearrange, but the best such structure that was found misses being stable by 0.46 eV where it comes nearest: it has 1 Se at 1.82 Å and 2 Ge at 1.88 Å, where Se had 2 Ge at 2.36 Å, and lies 1.1 Å off the site, and one Se atom has moved 2.3 Å towards the defect's site.", "At a charge of 0 the defect can capture an electron from the conduction-band bottom, which frees 1.62 eV. The atoms then move, by 3.8 amu^½ Å in mass-weighted distance, and give 0.41 eV to phonons, so the emission peaks at 1.22 eV. Of that relaxation, 0.06 eV is the correction for the cell's size, mostly for the ions' polarisation beyond it. The motion and its forces are only those within the cell. By the forces that set off that motion, the phonons' mean energy is 37 meV, and so the Huang–Rhys factor is 11. That makes the band 0.29 eV wide at half its height in the cold, and 0.37 eV at 300 K. The two states' parabolas cross 0.92 eV up, which is the classical barrier to capture without light. Any error in HSE06's gap passes into these energies. Stiff modes rule the phonons' mean energy, so the Huang–Rhys factor is a lower bound. In our tests in GaN, this method's emission peaks were 0.15 to 0.9 eV too low.", "The levels on the other sites are only for information, and are from r²SCAN+rVV10's energies in the first supercell, counted from HSE06's valence-band top. On Se3 it costs 0.25 eV more in mid-gap, and has (+1/0) at 0.50 eV; (0/−1) at 0.84 eV. On Se4 it costs 0.68 eV more in mid-gap, and has (+1/0) at 0.72 eV; (0/−1) at 1.02 eV.", "These numbers aren't settled, and are only for information. Counted from the valence-band top, the runs put the level (+1/0) at 0.48 eV.", "At a charge of +2, where it isn't stable, the last carriers may be the band's own, which only so small a cell holds near the defect. The charge 0 is stable by only 0.17 eV, which is within this method's error, so it may not be stable at all. Only the nearest neighbours are listed, so longer bonds may be left out. An element's sites are numbered in the order in which the structure lists them. HSE06 often makes so wide a gap too narrow, by a few tenths of an eV or, in the widest, by over 2 eV, so levels may lie further from one edge or both than is given, and one just inside the true gap may be missed. The edges' error also passes into the formation energies of charged states, and of those with a shallow or localised carrier.", "The remaining notes are on the crystal's structure and ground state.", "The crystal lies 9 meV per atom above another structure of this formula, one from the Materials Project in space group I-42d, whose strongest bonds, judged by their lengths, form a three-dimensional network."]}, "run_times": {"this_property": ["Our DFT code, r²SCAN single point (48 atoms, 8 k-points): 43 s on 4 vCPUs (AMD EPYC 9R45).", "Our DFT code, r²SCAN single point (48 atoms, 36 k-points): 36 s on 16 vCPUs (AMD EPYC).", "Our DFT code, r²SCAN single point with band energies, 4 runs (48 atoms): from 37 s (8 k-points, bands at 10 k-points) to 62 s (8 k-points, bands at 27 k-points) on 16 vCPUs (Intel Xeon), summing to 3.1 min.", "Our DFT code, HSE06 single point with band energies (48 atoms, 4 k-points, bands at 2 k-points): 50 min on 32 vCPUs (AMD EPYC).", "Our DFT code, r²SCAN DFPT Γ-point phonons, permittivity and Born charges with their ground state (48 atoms, 12 k-points, 30-point k-mesh for the density and further k-points of its own for the field's response): 30 min on 16 vCPUs (Intel Xeon).", "pydefect, finite-size charge corrections, 79 runs: 2 to 5 s each on 4 vCPUs, summing to 3.4 min.", "Its runs, timed or not, include those on the perfect crystal, and any on an element, but not those behind its hull of competing phases."]}}